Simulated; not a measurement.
{"formula": "Cs2PdSe8", "space_group": "I4_1/acd", "property": "each d shell's own U and V, and the gap and moments with them", "method": {"name": "linear response for U and V in r²SCAN, starting from the crystal as relaxed in r²SCAN+rVV10", "program": "dft", "settings": {"element": "Pd"}, "run_in": "r²SCAN+U+V", "as_run": ["The DFT code calculated U and V by linear response in r²SCAN, without spin and with no atom moved, and repeated that until they were self-consistent."], "by_quantity": ["band gap: r²SCAN with its own U and V"], "in_general": "U, the repulsion within a d shell, and V, that with the ligands' p shells, come from their occupations' response to shifted levels, self-consistently in r²SCAN, on the ground state's structure and magnetic order. A U belongs to its functional and orbitals, here the 2+ ions'. Gaps missed measured ones by 0.4 eV on average in chlorides, bromides and chalcogenides, and 1 in oxides. MnF₂'s is over 3 eV too narrow. The DFT code calculates the states, their responses and each U and V. Our own scripts take means, gaps and orbitals' shares from its outputs, and the middle of any V that it gives only as a range.", "caveats": ["U and V are calculated, but the orbitals on which they act were chosen here partly for giving gaps nearer to some measured ones, perhaps including this crystal's."]}, "notes": ["The DFT code calculated U and V by linear response in r²SCAN, without spin and with no atom moved, and repeated that until they were self-consistent."], "structure": {"origin_choice": 2, "cell": {"a": 15.015, "c": 12.819}, "sites": [["Cs", "16f", 0.1164, 0.3664, 0.125], ["Pd", "8a", 0, 0.25, 0.375], ["Se", "32g", 0.0295, 0.0902, 0.8856], ["Se", "32g", 0.0953, 0.0031, 0.343]], "relaxed_in": "r²SCAN+rVV10", "starting_structure": "a calculated one from the Materials Project"}, "values": {"mean_U_by_linear_response_in_r²SCAN_in_eV": 7.42, "mean_V_to_the_ligands_by_linear_response_in_r²SCAN_in_eV": 0.56, "band_gap_by_r²SCAN+U+V_in_eV": 1.58, "band_gap_by_r²SCAN+U_with_its_own_U_and_no_V_in_eV": 1.55, "largest_moment_of_an_atom_by_r²SCAN+U+V_in_μB": 0}, "notes_on_the_results": {"notes": ["U: Pd 7.42 eV. V: Pd–Se 0.56 eV at 2.44 Å.", "Raising the d levels of one Pd atom drives electrons out of its shell at 0.182 per eV with the potential held, and at 0.0792 once the other electrons have responded. U is roughly the difference of those two rates' reciprocals.", "Occupations of the natural d orbitals, out of 1: Pd, 9.08 electrons, 0.98 × 2, 0.96 × 2, 0.67 of each spin.", "Band gap: U and V give 1.58 eV, the same U alone gives 1.55 eV, and plain r²SCAN gives 1.39 eV.", "Within 0.3 eV of the k-mesh's band edges, the valence band is 94% Se p, and the conduction band 83% Se p and 17% other orbitals. Here d is counted on the 2+ ions' orbitals, and the other orbitals are all the rest, such as s bands and the other cations' empty shells."]}, "run_times": {"this_calculation": ["r²SCAN+U+V self-consistent Hubbard parameters by DFPT with ground states and bands (44 atoms, 1 k-point, 1×1×1 q-mesh): 8.8 min on 60 vCPUs (AMD EPYC)."]}}